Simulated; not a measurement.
{"formula": "Zn4Se3S", "space_group": "R3m", "property": "surface energy and band edges", "of": {"face": "(1 0 -1 10)", "terminations": ["SeS, with Zn at 0.30 Å beneath it as cut", "Zn, with Zn at 0.09 Å and Se at 0.30 Å beneath it as cut"]}, "method": {"name": "r²SCAN on a slab", "program": "dft"}, "notes": ["The cut breaks 7.3 Zn–Se (2.44 to 2.46 Å) and 1.5 Zn–S (2.39 Å) bonds per nm², for the two new faces together.", "The slab's two sides differ, so its energy and stress are their means, and any pair of numbers is in the order of the terminations.", "The slab is bare and stoichiometric. A learned potential (PET-OMat) chose its cut.", "The remaining notes are on the crystal's structure and ground state.", "The gap in r²SCAN is typically 20 to 30% too narrow, by our tests."], "caution": "Some of these results are doubtful; see the notes after them.", "structure": {"cell": {"a": 3.957, "c": 38.791}, "sites": [["Zn", "3a", 0, 0, 0], ["Zn", "3a", 0, 0, 0.2482], ["Zn", "3a", 0, 0, 0.4966], ["Zn", "3a", 0, 0, 0.7448], ["Se", "3a", 0, 0, 0.3114], ["Se", "3a", 0, 0, 0.5598], ["Se", "3a", 0, 0, 0.8081], ["S", "3a", 0, 0, 0.0602]], "relaxed_in": "r²SCAN", "starting_structure": "a calculated one from the Alexandria database", "slab": {"atoms": 48, "thickness_A": 15.4, "surface_cell": {"a": 3.96, "b": 17.25, "gamma": 90.0}}}, "values": {"mean_surface_energy_J_per_m2": null, "ionisation_energy_eV": null, "electron_affinity_eV": null}, "ground_state": {"method": "r²SCAN", "program": "dft", "energy_above_hull_meV_per_atom": 9, "magnetic_order": "none"}, "notes_on_the_results": {"notes": ["As cut, the slab seems to have an electric field inside, from a polar cut or from charge that passes between its sides, and it wasn't relaxed. Another termination of this face needn't have one. Such a field tilts a slab's levels, and makes its energy depend on its thickness. So its figures are unreliable, and none is given as a value."], "on_the_method": {"known_error": "None applies, since it gives no value."}}, "run_times": {"this_property": ["The learned potential PET-OMat, first guess at the structure, which DFT may not use (8 atoms): 10 s on 4 vCPUs (AMD EPYC).", "The learned potential PET-OMat, screening and relaxations of candidate slabs, 4 runs (at most 128 atoms): from 51 s (1 face) to 3.1 min (13 faces) on 16 vCPUs, summing to 6.3 min.", "r²SCAN relaxation in a fixed cell, 4 runs (cell with vacuum): from 54 s (48 atoms, 6 k-points, 4 steps) to 79 s (72 atoms, 6 k-points, 5 steps) on 16 vCPUs, summing to 4.2 min.", "r²SCAN single point, 7 runs: from 8 s (8 atoms, 78 k-points) to 3.8 min (48 atoms, 6 k-points, cell with vacuum) on 4 vCPUs, summing to 8.5 min.", "r²SCAN single point, 14 runs: from 24 s (48 atoms, 4 k-points, cell with vacuum) to 6.2 min (72 atoms, 40 k-points, cell with vacuum) on 16 vCPUs (AMD EPYC), summing to 28 min.", "r²SCAN single point with band energies, 2 runs (72 atoms, 6 k-points, cell with vacuum): 2.5 min (bands at 15 k-points) and 2.9 min (bands at 17 k-points) on 16 vCPUs (AMD EPYC).", "r²SCAN single point with band energies, 2 runs (8 atoms, bands at 1 k-point): 7 s (49 k-points) and 9 s (64 k-points) on 4 vCPUs (AMD EPYC).", "HSE06 single point (8 atoms, 64 k-points): 41 s on 16 vCPUs (Intel Xeon).", "HSE06 single point, 2 runs (48 atoms, cell with vacuum): 6.9 min (2 k-points) and 37 min (4 k-points) on 16 vCPUs (AMD EPYC).", "Together these used 24 vCPU-hours.", "These runs were for 6 cuts of its faces together."]}}